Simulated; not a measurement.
{"formula": "MgVF5", "space_group": "P2_1/c", "property": "magnetic ordering temperature, exchange couplings and magnons", "method": {"name": "r²SCAN+U (U = 1 eV on V) fit to collinear orders' energies, with a classical Monte Carlo", "program": "The DFT code and UppASD 6.0.2", "known_error": "On oxides and fluorides with a U it was mostly too low, and came within a quarter of the measured ordering temperature for 7 of 9 in our first test but only 1 of 11 in a second, where it gave 0.1 to 2 times the measured one, and it was far too high for a ferromagnetic iodide."}, "notes": ["These values belong to the calculated collinear order, which may well not be the real one, and another order would have others.", "The couplings are from the energies of collinear orders, with the relaxed crystal held. 23 runs were made, in cells of up to 56 atoms. The k-meshes have 20 to 36 points.", "The Curie–Weiss temperature is much rougher than an ordering temperature, and can have the wrong sign where couplings compete.", "A coupling's neighbours are the number of such pairs that an atom of its first site has, on average.", "With the same couplings, quantum spins S would have mean-field and Curie–Weiss temperatures (S + 1)/S times as large as these classical ones.", "With a U the couplings and magnons may still be too strong. Classical spins order too low, which can hide that in the temperature.", "The remaining notes are on the crystal's structure and ground state.", "In our tests on five chlorides and bromides, the gap in r²SCAN with a U was up to 1.5 eV too narrow. We have tested no fluoride, whose gap may be several eV too narrow.", "r²SCAN+U can choose the wrong magnetic order, or give one to a crystal that really has none."], "caution": "Some of these results are doubtful; see the notes after them.", "values": {"curie_temperature_K": 1.3, "mean_field_temperature_K": 1.7, "curie_weiss_temperature_K": 1.7, "model_keeps_the_order": true, "magnon_bandwidth_meV": 0.74, "spin_wave_stiffness_meV_Å2": 1.5, "exchange_stiffness_pJ_per_m": 0.01, "mean_spins_with_what_they_induce_μB": {"V": 2.0}, "chief_couplings": [{"pair": "V–V", "distance_Å": 3.73, "neighbours": 2, "J_meV": 0.08}, {"pair": "V–V", "distance_Å": 5.02, "neighbours": 2, "J_meV": 0.03}, {"pair": "V–V", "distance_Å": 5.14, "neighbours": 2, "J_meV": 0.05}, {"pair": "V–V", "distance_Å": 5.14, "neighbours": 2, "J_meV": 0.03}, {"pair": "V–V", "distance_Å": 5.26, "neighbours": 1, "J_meV": 0.01}, {"pair": "V–V", "distance_Å": 5.54, "neighbours": 1, "J_meV": 0.01}, {"pair": "V–V", "distance_Å": 5.97, "neighbours": 1, "J_meV": 0.03}, {"pair": "V–V", "distance_Å": 6.21, "neighbours": 1, "J_meV": 0.03}, {"pair": "V–V", "distance_Å": 6.84, "neighbours": 2, "J_meV": 0.0}, {"pair": "V–V", "distance_Å": 7.27, "neighbours": 1, "J_meV": 0.0}, {"pair": "V–V", "distance_Å": 7.42, "neighbours": 2, "J_meV": 0.0}, {"pair": "V–V", "distance_Å": 7.44, "neighbours": 2, "J_meV": -0.01}]}, "structure": {"cell": {"a": 5.018, "b": 9.615, "c": 7.443, "beta": 109.61}, "sites": [["Mg", "4e", 0.0297, 0.0137, 0.2267], ["V", "4e", 0.3907, 0.2419, 0.6253], ["F", "4e", 0.0855, 0.1165, 0.609], ["F", "4e", 0.1425, 0.107, 1.0076], ["F", "4e", 0.2885, 0.6405, 0.3385], ["F", "4e", 0.3369, 0.171, 0.36], ["F", "4e", 0.3659, 0.5961, 0.7602]], "relaxed_in": "r²SCAN+U (U = 1 eV on V)", "starting_structure": "a calculated one from the Materials Project"}, "ground_state": {"method": "r²SCAN+U", "program": "dft", "energy_above_hull_meV_per_atom": 44, "magnetic_order": "ferromagnetic", "kind_of_order_is_decided_in_this_method": false}, "notes_on_the_results": {"notes": ["They are fitted to E = −Σ J e·e over pairs of unit vectors, so a positive J favours parallel spins. There are 14 couplings, out to 7.5 Å, which take in those of longer bonds. Of the couplings, 2 are too small to tell from none, and taken as none. The fit has no separate term for one bond within that reach, at 7.18 Å, so its coupling is either missing or taken in by others. The fit misses the energies by 0.00 meV per spin, where those energies span 0.37 meV per spin.", "All of one atom's couplings add up to: V +0.43 meV.", "In the model this order is stable against every small turn, so no spiral, canting or other order lies lower.", "The magnons are from linear spin-wave theory without anisotropy. Their stiffness is the geometric mean of three principal values that run from 0.94 to 2.0 meV Å².", "The remaining notes are on the crystal's structure and ground state.", "Another structure of this formula, one from the Materials Project in space group C2/c, lies 8 meV per atom below the crystal.", "The magnetic order is undecided, since the lowest states are too close to rank with confidence."]}, "run_times": {"this_property": ["r²SCAN+U single point, 23 runs (spin-polarised): from 11 s (28 atoms, 36 k-points) to 32 s (56 atoms, 20 k-points) on 16 vCPUs (AMD EPYC), summing to 7.9 min.", "UppASD, classical Heisenberg Monte Carlo temperature scan with the model's ground state and spin waves (4 spins and 38 couplings per cell, supercells of some thousands of spins): 28 s on 16 vCPUs (AMD EPYC).", "Together these used 2.2 vCPU-hours."]}}